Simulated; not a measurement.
{"formula": "YSbAt6", "space_group": "C2", "property": "electric field gradients and quadrupole couplings", "method": {"name": "r²SCAN+rVV10", "program": "dft", "known_error": "In our tests on 74 crystals, 83 quadrupole couplings of various elements lay typically 10% from the measured ones, and within 25% four times in five, though small ones can be far off."}, "notes": ["The gradients are for atoms at rest. Vzz is the tensor's principal value of largest size. A coupling is the size of eQVzz/h, for the isotope's tabulated quadrupole moment Q (Stone, IAEA, INDC(NDS)-0833, 2021). A site's number counts its element's sites in the structure's order.", "Spin–orbit coupling is left out, which can move the gradients at and beside Sb and At. In our tests it moved some heavy elements' by next to nothing, and Bi's in Bi₂Se₃ by over half.", "We haven't compared a gradient at At1, At2 and At3 with measurement, so the known error doesn't cover it.", "The remaining notes are on the crystal's structure and ground state.", "Nearly all the compounds of At from which the hull is built are copies of like elements' compounds, so a missing competing phase is likelier than usual.", "Spin–orbit coupling, left out unless a result names it, is strong in At. In our r²SCAN tests it raised four astatides' formation energies by 0.2 eV per At atom, lowered KAtF₄'s by as much, and narrowed the astatides' gaps by up to 0.9 eV.", "The gap in r²SCAN+rVV10 is typically 20 to 30% too narrow, by our tests.", "With spin–orbit coupling a gap in r²SCAN+rVV10 is usually too narrow, so it needn't be nearer the real one than the gap without."], "caution": "Some of these results are doubtful; see the notes after them.", "values": {"sites": {"Y": {"Vzz_1e21_V_per_m2": -0.26, "asymmetry": 0.97}, "Sb": {"Vzz_1e21_V_per_m2": -1.5, "asymmetry": 0.33, "Vzz_axis": "at 61° to its shortest bond (to At)", "isotope": "121Sb", "quadrupole_coupling_size_MHz": 19.7, "highest_NQR_line_MHz": 5.78}, "At1": {"Vzz_1e21_V_per_m2": 73.7, "asymmetry": 0.8}, "At2": {"Vzz_1e21_V_per_m2": 77.9, "asymmetry": 0.77}, "At3": {"Vzz_1e21_V_per_m2": 79.5, "asymmetry": 0.74}}}, "structure": {"cell": {"a": 7.635, "b": 13.217, "c": 7.545, "beta": 109.52}, "sites": [["Y", "2a", 0, 0, 0], ["Sb", "2a", 0, 0.334, 0], ["At", "4c", 0.253, 0.6663, 0.7408], ["At", "4c", 0.2483, 0.3345, 0.7458], ["At", "4c", 0.2512, 0.4988, 0.2548]], "relaxed_in": "r²SCAN+rVV10", "starting_structure": "a guess, made by putting other elements into another crystal's structure, with its cell estimated from like compounds, by learned potentials and a fit to DFT's volumes"}, "ground_state": {"method": "r²SCAN+rVV10", "program": "dft", "energy_above_hull_meV_per_atom": 6, "magnetic_order": "none"}, "notes_on_the_results": {"notes": ["By Löwdin's projections, Sb's p orbital along the axis of Vzz holds 0.85 electrons, and the two across it 0.85 each on average. These counts move charge from anions to cations, so they compare only between sites with like neighbours, and to about 0.03 electron. In our tests an imbalance of under 0.2 electron followed the gradient poorly.", "Where the asymmetry is near 1, Vzz's sign and axis say little."]}, "run_times": {"this_property": ["r²SCAN+rVV10 single point with electric field gradients (8 atoms, 5×5×5 k-mesh): 75 s on 4 vCPUs (Intel Xeon).", "r²SCAN+rVV10 single point (8 atoms, 5×5×5 k-mesh): 1.9 min on 4 vCPUs (Intel Xeon).", "Together these used 13 vCPU-minutes."]}}